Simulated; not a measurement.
{"formula": "CrFe12Ge3", "space_group": "Pm-3m", "property": "Bader charges", "method": {"name": "r²SCAN, with Bader's analysis of the density", "program": "our DFT code", "known_error": "In our tests on over 100 crystals, our DFT code's and VASP's mean charges of an element differed by 0.01 e in the median, and by about 0.3 e at most, in perchlorates, where our DFT code's match a calculation with all the electrons."}, "notes": ["Sites are numbered by element in the order of the structure's list, and are given only where an element's atoms differ by 0.05 e or more.", "A Bader charge is not an oxidation state: in a salt it's usually smaller, and in an alloy it also counts how the atoms share the space.", "Our own script averages the atoms' charges, and gives any maximum of the density on a bond between two like atoms of a non-metal or metalloid to those atoms.", "Electrons between the atoms, as in an electride, count as an atom's unless the density has a maximum there.", "The remaining notes are on the crystal's structure and ground state.", "r²SCAN puts the magnetic metals Cr, Fe and Co too low in energy beside many of their compounds, so one that has been made can seem unstable, most of all where that element is among its competing phases.", "r²SCAN can give a metal moments that are too large, or that the real one lacks, and can choose the wrong order."], "values": {"mean_charges_e": {"Cr": 0.55, "Fe": 0.04, "Ge": -0.36}, "charges_of_unlike_sites_e": {"Fe1": 0.15, "Fe2": 0.07, "Fe3": 0.02}, "mean_basin_volumes_Å3": {"Cr": 10.7, "Fe": 11.4, "Ge": 14.4}}, "structure": {"cell": {"a": 5.755}, "sites": [["Cr", "1a", 0, 0, 0], ["Fe", "1b", 0.5, 0.5, 0.5], ["Fe", "3d", 0.5, 0, 0], ["Fe", "8g", 0.2478, 0.2478, 0.2478], ["Ge", "3c", 0, 0.5, 0.5]], "relaxed_in": "r²SCAN", "starting_structure": "a calculated one, made by putting other elements into a structure from the Materials Project or the Crystallography Open Database and relaxing it with the learned potential PET-OMat"}, "ground_state": {"method": "r²SCAN", "program": "our DFT code", "energy_above_hull_meV_per_atom": 91, "magnetic_order": "ferrimagnetic"}, "run_times": {"this_property": ["Our DFT code, r²SCAN single point with Bader charges (16 atoms, 1,024 k-points, spin-polarised): 54 s on 16 vCPUs (AMD EPYC)."]}}